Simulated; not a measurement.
{"material": "amorphous SiO₂/largely crystalline HfO₂ with an oxide layer of 50% B and 50% Ce", "family": "dipole layers between amorphous silica and largely crystalline hafnia", "design": {"dopant": "B", "codopant": "Ce", "share": 50}, "added_cations_1e14_per_cm2": {"B": 3.63, "Ce": 3.63}, "method": "Learned potentials made this structure. NEP89 quenched the two films, and PET-MAD relaxed them, and then, with every mass set to 25 u, melted the middle of the stack at 5000 K, held it at 3200 K for 4.5 ps, cooled it to 1400 K in 9 ps and then to 100 K, and relaxed it. r²SCAN at 500 eV (PAW, Γ point, dipole correction) then relaxed it for up to 12 steps, towards 0.12 eV/Å. Atoms tagged 0 stayed where the potentials put them, and those tagged 2 moved as one body. The undoped stacks' and crystalline oxides' values were calculated beforehand in the DFT code, with the same PAW files. A threshold shift is the vacuum step of a blank, which is the same stack with a layer of HfO₂, less this stack's.", "check_against_measurements": "This method missed its check: for six elements, differences between mean shifts were 0.32 V off, where 0.25 was allowed and predicting no change gives 0.44. That supports a large change's direction, and not its size. The other quantities are unchecked. No measured shift was compared for B. No measured shift was compared for Ce.", "limits": "There is no silicon channel, gate metal or fixed charge, and the layer was put at the interface by hand. The potentials have no explicit long-range electrostatics. PET-MAD's energies favour large dipoles more than r²SCAN's do, so it probably exaggerates differences between layers. The slab's free faces can set its gap. The melt's height is fixed by an assumed volume for each oxide, which the added thickness mostly repeats.", "note": "This is one small glass. Its step scatters from glass to glass by 0.6 to 1.2 V, depending on the layer, so only the mean of many is a prediction. A state's shares are as the DFT code divides it among the atoms, and another division would give other shares.", "zero_of_the_shifts": "The blank only adds HfO₂ to HfO₂, which should shift nothing, yet its vacuum step lies 0.26 ± 0.05 V from that of the stack with no layer, for an unknown cause. So the zero of these shifts is unsure by about that much, and those from the blank were mostly more negative than the measured ones.", "threshold_shift_of_all_cells_V": {"mean": -0.518, "standard_error": 0.064, "cells": 124, "mean_from_the_stack_with_no_layer": -0.257}, "r2SCAN": {"vacuum_step_hafnia_less_silica_eV": -0.331, "slab_gap_eV": 0.683, "highest_filled_state_shares": {"O": 0.96, "Si": 0.0, "Hf": 0.04, "Ce": 0.0, "B": 0.0}, "lowest_empty_state_shares": {"O": 0.03, "Si": 0.0, "Hf": 0.0, "Ce": 0.96, "B": 0.0}, "threshold_shift_V": -1.02, "largest_force_left_eV_per_angstrom": 0.579, "dopants": {"B": {"effective_coordination_number": 3.21, "oxygen_bond_angstrom": 1.399, "share_of_its_oxygens_on_Si": 0.17, "share_of_its_oxygens_on_Hf": 0.67}, "Ce": {"effective_coordination_number": 4.65, "oxygen_bond_angstrom": 2.233, "share_of_its_oxygens_on_Si": 0.5, "share_of_its_oxygens_on_Hf": 0.55}}, "Si_O_Si_bridges": 41, "oxygens_on_one_Si": 14, "O_O_bonds": 0}, "structure_from_the_learned_potentials": {"cell_angstrom": [10.5, 10.5, 29.0], "elements": "O O O O Si O O Si O Si O Si O O O O O Si Si O O Si Si Si O Si O O O Si O O O Si Si O O O Si O Si O O Si O Si O O Si O O O O O Si O O O O O O Si O Si Si O O O Si O O Si O O Hf O O O O O Hf O Hf Hf O O O Hf Hf O Hf Hf O O Hf Hf O O O O O O O O O Hf O O Hf Hf O O O O O O O Hf O O O Hf Hf Hf O Hf Hf O O O Hf O O O Hf O O O Hf O Hf O Hf O O O O O O Ce O B O O Ce Ce O O B O O Ce O B B O", "tags": "1110101011001110101010100111111101010000011100000000000110011100111100011122121222121121222221111111221212212122121121211121112222122112211121221111111111111111111111", "positions_angstrom": [[5.419, 6.238, 9.916], [9.746, 6.638, 11.419], [10.328, 1.594, 12.269], [5.884, 2.443, 5.585], [0.519, 2.735, 11.326], [0.564, 1.267, 5.5], [8.278, 0.409, 13.35], [8.22, 1.629, 8.385], [8.783, 5.82, 9.29], [4.411, 5.032, 10.361], [4.979, 0.571, 7.351], [3.121, 4.092, 7.768], [9.913, 9.302, 12.0], [10.362, 7.37, 13.782], [1.197, 5.514, 13.036], [8.508, 2.124, 5.346], [3.129, 10.003, 11.382], [9.2, 8.319, 5.963], [2.884, 8.127, 8.495], [8.0, 7.351, 5.356], [5.342, 0.57, 10.064], [5.835, 0.018, 8.604], [9.451, 7.799, 12.48], [1.862, 1.843, 8.863], [3.276, 1.653, 5.717], [5.874, 7.791, 9.989], [8.126, 1.965, 9.966], [3.317, 4.86, 9.167], [10.217, 4.062, 10.852], [2.528, 4.586, 12.795], [7.958, 4.608, 11.84], [3.375, 9.645, 8.878], [7.012, 6.582, 7.634], [9.11, 5.268, 10.814], [3.934, 6.487, 6.255], [5.677, 8.896, 8.791], [9.583, 1.3, 7.582], [5.411, 6.386, 5.561], [4.66, 1.943, 6.535], [0.157, 7.94, 5.313], [6.974, 6.236, 6.032], [2.721, 7.625, 10.074], [3.17, 1.682, 9.779], [9.837, 0.176, 12.908], [1.915, 0.639, 7.771], [9.534, 1.0, 5.979], [1.792, 3.168, 7.9], [2.84, 7.321, 5.396], [8.152, 7.243, 8.594], [7.395, 0.229, 8.197], [2.162, 9.77, 5.51], [4.149, 7.168, 7.697], [7.429, 4.682, 5.714], [3.195, 5.057, 6.48], [1.643, 8.293, 5.893], [5.399, 1.832, 13.069], [5.339, 3.717, 10.579], [9.048, 9.944, 5.711], [7.467, 2.858, 7.627], [10.134, 4.124, 15.858], [3.547, 5.294, 11.715], [5.118, 0.663, 14.199], [4.41, 3.12, 7.624], [1.981, 0.748, 6.126], [3.71, 0.213, 10.08], [0.69, 1.889, 9.941], [7.512, 7.894, 9.947], [1.881, 3.24, 12.086], [7.337, 3.072, 6.019], [9.196, 7.953, 7.565], [1.437, 8.235, 7.49], [3.34, 8.358, 11.461], [0.023, 10.313, 14.363], [0.462, 8.948, 19.9], [2.204, 0.646, 23.259], [0.452, 7.045, 23.683], [8.201, 6.28, 15.725], [2.208, 9.893, 21.675], [7.898, 7.704, 12.931], [5.705, 9.9, 21.671], [9.204, 0.647, 23.257], [5.705, 7.373, 21.872], [7.451, 7.622, 17.168], [5.704, 0.65, 23.255], [5.799, 6.38, 16.899], [9.156, 1.2, 19.252], [5.704, 2.123, 21.865], [5.614, 10.06, 19.44], [7.456, 8.487, 22.155], [7.455, 4.604, 23.628], [5.704, 5.899, 23.26], [0.456, 3.232, 22.157], [3.956, 4.604, 23.631], [7.349, 3.551, 20.028], [4.249, 7.292, 17.925], [6.599, 2.418, 16.839], [1.378, 0.787, 18.178], [5.879, 6.028, 14.026], [3.589, 0.656, 19.501], [3.175, 5.636, 17.017], [0.455, 4.602, 23.628], [9.205, 7.368, 21.862], [5.317, 3.657, 17.685], [7.458, 7.047, 23.682], [4.786, 6.155, 19.415], [7.456, 3.237, 22.154], [2.205, 7.365, 21.869], [2.693, 8.665, 17.495], [3.954, 8.485, 22.159], [9.191, 3.183, 19.39], [7.455, 9.854, 23.63], [0.453, 9.852, 23.625], [3.928, 3.362, 20.046], [2.205, 2.115, 21.867], [6.32, 1.023, 18.332], [3.942, 8.622, 19.862], [3.953, 7.045, 23.687], [5.525, 4.405, 19.508], [9.206, 2.118, 21.867], [3.599, 0.327, 14.768], [7.384, 9.108, 20.016], [2.269, 9.586, 19.218], [3.954, 3.236, 22.157], [6.205, 8.039, 13.929], [0.214, 6.795, 17.581], [1.139, 5.226, 16.789], [2.204, 5.896, 23.26], [5.704, 4.651, 21.673], [3.954, 1.795, 23.683], [3.956, 9.854, 23.632], [2.388, 2.307, 19.421], [7.454, 1.797, 23.68], [9.202, 9.896, 21.672], [8.421, 2.441, 15.363], [4.693, 5.235, 15.49], [9.206, 4.645, 21.671], [0.455, 1.794, 23.686], [5.779, 8.693, 17.952], [9.165, 9.804, 19.416], [2.766, 7.996, 12.896], [9.204, 5.898, 23.254], [1.466, 6.483, 15.196], [0.456, 8.482, 22.154], [2.207, 4.644, 21.676], [3.329, 4.428, 14.199], [8.521, 6.606, 18.561], [10.304, 1.798, 16.662], [5.016, 8.221, 11.331], [4.297, 7.755, 15.276], [6.715, 2.494, 11.529], [6.177, 3.872, 15.325], [0.952, 1.84, 17.369], [6.119, 0.963, 15.48], [0.605, 2.875, 20.094], [8.601, 0.08, 15.501], [2.653, 8.907, 14.958], [5.473, 9.771, 13.451], [7.246, 8.754, 15.433], [9.406, 2.97, 16.298], [10.22, 4.84, 18.598], [1.709, 3.011, 17.556], [7.906, 4.897, 14.392], [8.457, 3.208, 17.491], [0.86, 6.444, 13.974], [9.765, 6.119, 18.314], [8.75, 9.327, 17.471]]}, "structure_after_r2SCAN": {"cell_angstrom": [10.5, 10.5, 29.0], "elements": "O O O O Si O O Si O Si O Si O O O O O Si Si O O Si Si Si O Si O O O Si O O O Si Si O O O Si O Si O O Si O Si O O Si O O O O O Si O O O O O O Si O Si Si O O O Si O O Si O O Hf O O O O O Hf O Hf Hf O O O Hf Hf O Hf Hf O O Hf Hf O O O O O O O O O Hf O O Hf Hf O O O O O O O Hf O O O Hf Hf Hf O Hf Hf O O O Hf O O O Hf O O O Hf O Hf O Hf O O O O O O Ce O B O O Ce Ce O O B O O Ce O B B O", "tags": "1110101011001110101010100111111101010000011100000000000110011100111100011122121222121121222221111111221212212122121121211121112222122112211121221111111111111111111111", "positions_angstrom": [[5.422, 6.308, 9.916], [9.752, 6.872, 11.212], [10.086, 1.924, 12.154], [5.884, 2.443, 5.585], [0.511, 2.926, 11.274], [0.564, 1.267, 5.5], [7.848, 0.737, 12.754], [8.22, 1.629, 8.385], [8.789, 5.834, 9.204], [4.483, 5.03, 10.308], [4.979, 0.571, 7.351], [3.121, 4.092, 7.768], [9.68, 9.636, 11.591], [10.609, 7.9, 13.319], [1.27, 5.845, 12.746], [8.508, 2.124, 5.346], [3.095, 9.997, 11.34], [9.2, 8.319, 5.963], [2.902, 8.128, 8.474], [8.0, 7.351, 5.356], [5.335, 0.543, 10.06], [5.835, 0.018, 8.604], [9.464, 8.115, 12.181], [1.862, 1.843, 8.863], [3.276, 1.653, 5.717], [5.912, 7.832, 9.944], [8.148, 1.999, 9.953], [3.343, 4.868, 9.16], [10.293, 4.26, 10.733], [2.524, 4.772, 12.743], [8.029, 4.85, 11.781], [3.38, 9.648, 8.856], [7.012, 6.582, 7.634], [9.17, 5.428, 10.731], [3.934, 6.487, 6.255], [5.683, 8.892, 8.738], [9.583, 1.3, 7.582], [5.411, 6.386, 5.561], [4.66, 1.943, 6.535], [0.157, 7.94, 5.313], [6.974, 6.236, 6.032], [2.807, 7.614, 10.06], [3.175, 1.694, 9.77], [9.451, 0.478, 12.514], [1.915, 0.639, 7.771], [9.534, 1.0, 5.979], [1.792, 3.168, 7.9], [2.84, 7.321, 5.396], [8.152, 7.243, 8.594], [7.395, 0.229, 8.197], [2.162, 9.77, 5.51], [4.149, 7.168, 7.697], [7.429, 4.682, 5.714], [3.195, 5.057, 6.48], [1.643, 8.293, 5.893], [5.098, 2.017, 12.729], [5.487, 3.77, 10.422], [9.048, 9.944, 5.711], [7.467, 2.858, 7.627], [10.002, 4.672, 15.274], [3.686, 5.262, 11.698], [4.816, 1.055, 14.015], [4.41, 3.12, 7.624], [1.981, 0.748, 6.126], [3.708, 0.225, 10.056], [0.72, 1.97, 9.966], [7.539, 7.936, 9.931], [1.82, 3.398, 12.138], [7.337, 3.072, 6.019], [9.196, 7.953, 7.565], [1.437, 8.235, 7.49], [3.42, 8.377, 11.41], [-0.526, 10.593, 14.018], [0.333, 9.674, 19.377], [2.07, 1.453, 22.673], [0.318, 7.852, 23.098], [8.079, 6.83, 15.566], [2.074, 10.7, 21.089], [7.965, 7.913, 12.794], [5.571, 10.707, 21.086], [9.069, 1.454, 22.671], [5.571, 8.18, 21.286], [7.317, 8.174, 16.909], [5.57, 1.457, 22.67], [5.793, 6.651, 17.172], [9.027, 1.892, 18.667], [5.57, 2.93, 21.28], [5.462, 10.747, 18.936], [7.322, 9.294, 21.569], [7.321, 5.411, 23.042], [5.57, 6.706, 22.674], [0.322, 4.039, 21.571], [3.822, 5.411, 23.046], [7.174, 4.344, 19.387], [4.065, 7.928, 17.662], [6.456, 3.011, 16.375], [1.224, 1.434, 17.693], [5.79, 6.551, 13.927], [3.481, 1.385, 18.944], [3.04, 6.134, 16.854], [0.321, 5.409, 23.043], [9.071, 8.175, 21.277], [5.039, 4.209, 17.057], [7.324, 7.854, 23.096], [4.325, 6.866, 19.245], [7.321, 4.044, 21.569], [2.071, 8.172, 21.283], [2.561, 9.312, 17.037], [3.819, 9.292, 21.573], [9.026, 3.875, 18.823], [7.321, 10.662, 23.044], [0.319, 10.659, 23.04], [3.827, 4.112, 19.434], [2.071, 2.922, 21.282], [6.246, 1.662, 17.853], [3.804, 9.38, 19.35], [3.818, 7.852, 23.101], [5.358, 5.302, 18.862], [9.072, 2.925, 21.282], [3.332, 0.91, 14.69], [7.248, 9.792, 19.457], [2.118, 10.336, 18.722], [3.82, 4.043, 21.571], [6.152, 8.405, 13.56], [0.297, 7.448, 17.184], [1.08, 5.767, 16.39], [2.07, 6.703, 22.675], [5.57, 5.458, 21.088], [3.82, 2.602, 23.097], [3.822, 10.661, 23.046], [2.288, 3.037, 18.918], [7.32, 2.604, 23.095], [9.068, 10.703, 21.086], [8.336, 2.93, 14.756], [4.583, 5.665, 15.409], [9.072, 5.452, 21.085], [0.32, 2.601, 23.101], [5.615, 9.295, 17.5], [9.043, 10.519, 18.941], [2.998, 7.966, 12.87], [9.07, 6.705, 22.669], [1.524, 6.959, 14.843], [0.322, 9.289, 21.568], [2.073, 5.451, 21.09], [3.209, 4.743, 14.222], [8.614, 7.44, 18.244], [10.207, 2.355, 16.089], [5.137, 8.351, 11.323], [4.282, 7.956, 15.39], [6.809, 2.615, 11.567], [6.13, 4.349, 14.815], [0.82, 2.448, 16.848], [5.975, 1.442, 15.117], [0.459, 3.62, 19.515], [8.308, 0.602, 15.211], [2.799, 9.272, 14.74], [4.926, 9.992, 13.518], [7.083, 9.214, 15.094], [9.317, 3.477, 15.699], [10.039, 5.484, 17.987], [1.559, 3.622, 17.01], [7.925, 5.419, 14.164], [8.335, 3.768, 16.881], [1.022, 6.894, 13.581], [9.778, 6.851, 17.866], [8.609, 9.934, 17.026]]}, "run_times": ["melt and quench of 2 cells with the learned potential PET-MAD, 64 runs (166 atoms): 3,548 to 6,232 s each on 4 vCPUs (AMD EPYC, Intel Xeon).", "r²SCAN relaxation, 127 runs (166 atoms): 503 to 9,206 s each on 16 vCPUs (AMD EPYC, Intel Xeon).", "HSE06 single point, 4 runs (166 atoms): 653 to 1,732 s each on 16 vCPUs (AMD EPYC, Intel Xeon)."]}